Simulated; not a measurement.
{"formula": "Cs3Eu2Cl9", "space_group": "P-3m1", "property": "Mössbauer parameters", "of": {"nucleus": "151Eu"}, "method": {"name": "r²SCAN+rVV10", "program": "dft", "known_error": "In our tests its isomer shifts missed 26 measured ones by 1.3 mm/s on average, of a range of 14."}, "notes": ["The parameters are for atoms at rest. Velocities are for the γ ray of 21.54 keV. The coupling is eQVzz, for the ground level's tabulated quadrupole moment Q of +903 mb (Stone, IAEA, INDC(NDS)-0833, 2021).", "The isomer shift is against EuF₃, from the density at the nucleus by a straight line that is fitted to the measured shifts of 26 sites. It spreads the shifts of Eu(II) about half as widely again as they are measured. For Eu(III) it has held only in oxides and a fluoride. Beside Cl and Br, r²SCAN left that ion partly divalent, and its shift 4 mm/s too low. We haven't compared this nucleus's calculated couplings with measured ones.", "Spin–orbit coupling is left out, which can move the gradients at and beside Eu. In our tests it moved some heavy elements' by next to nothing, and Bi's in Bi₂Se₃ by over half.", "The gradients are those of the magnetic state, whose order, uneven filling of the orbitals or slight distortion can give a site a gradient or an asymmetry that the structure's symmetry forbids.", "The remaining notes are on the crystal's structure and ground state.", "r²SCAN puts Eu's filled 4f levels too high, which narrows the gap of a compound of divalent Eu or closes it, and its volume can be 5% too small. It also binds trivalent Eu too weakly, by about 0.6 eV for each Eu atom beyond its usual error, in our test against measurement.", "Beside the open 4f shell of trivalent Ce, Eu or Yb, the gap in r²SCAN+rVV10 usually opens at the 4f levels, and was 4 to 8 times too narrow in our tests on five oxides.", "r²SCAN+rVV10 can choose the wrong magnetic order, or give one to a crystal that really has none."], "caution": "The crystal's structure or ground state is in some doubt; see the notes after the results.", "values": {"sites": {"Eu": {"isomer_shift_mm_per_s": 0.8, "quadrupole_coupling_mm_per_s": null}}}, "structure": {"cell": {"a": 7.538, "c": 9.242}, "sites": [["Cs", "1a", 0, 0, 0], ["Cs", "2d", "1/3", "2/3", 0.3511], ["Eu", "2d", "1/3", "2/3", 0.8164], ["Cl", "3e", 0.5, 0, 0], ["Cl", "6i", 0.1633, 0.8367, 0.6718]], "relaxed_in": "r²SCAN+rVV10", "starting_structure": "a calculated one, made by putting other elements into a structure from the Materials Project or the Crystallography Open Database and relaxing it with the learned potential PET-OMat"}, "ground_state": {"method": "r²SCAN+rVV10", "program": "dft", "energy_above_hull_meV_per_atom": 32, "magnetic_order": "ferromagnetic", "kind_of_order_is_decided_in_this_method": false}, "notes_on_the_results": {"notes": ["At Eu the calculation gives a quadrupole coupling eQVzz of +3.05 mm/s, from Vzz = +2.43 along c and η = 0, with Vzz in 10²¹ V/m².", "No quadrupole coupling is given as a value, since the f shell isn't half full, and this calculation can't be relied on for which of its orbitals are filled.", "No hyperfine field is given, since in our tests at Eu and Gd its contact part was 3 to 8 times the whole measured field.", "The remaining notes are on the crystal's structure and ground state.", "The crystal's relaxation began in space group P321 with 14 atoms in the primitive cell, and ended within 0.03 Å of the higher symmetry of space group P-3m1.", "Another structure of this formula, one built by analogy with a form of Cs₃Y₂Cl₉, in space group R-3c, lies 16 meV per atom below the crystal.", "Its Eu has a moment of about 6 μB, which marks it as trivalent, or nearly so. The real trivalent ion has no moment in its ground state, since its orbital moment, which is left out here, cancels its spin. r²SCAN+rVV10 also puts its one empty majority-spin 4f level at or just above the Fermi level, which closes any real gap or makes it far too narrow.", "The magnetic order is undecided, since the lowest states are too close to rank with confidence."]}, "run_times": {"this_property": ["r²SCAN+rVV10 single point with electric field gradients (14 atoms, 100 k-points, spin-polarised): 66 s on 16 vCPUs (Intel Xeon)."]}}